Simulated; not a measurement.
{"series": "Ions by the loss of Cl from GeCl2(OH)ₙ, in the gas", "what_changes": "the number of OH ligands, n", "about": "These values are gathered from the members' own records, and the series may have further members that aren't given here. A pair of members is compared in the methods that have both. The methods disagree on it if two put it in opposite orders, each by more than any stated margin, and it's otherwise too close to tell if one is within that margin. Signs are counted likewise. A percentage is null where the mean size is within the margin. Agreement between methods doesn't show that they're right.", "quantities": [{"quantity": "the threshold at 0 K of dissociative attachment, with the electron on what is lost, in eV", "methods_and_checks": ["A threshold is the least energy that an electron has to bring for the parts at rest, with no barrier or resonance calculated, and a negative one means that the step gives out energy. Single points in PySCF, in a triple-zeta basis with diffuse functions (quadruple zeta for CCSD(T)), on ωB97X-D3(BJ) structures, with a shared spin–orbit shift and, unless the value is vertical, zero-point energy. A member may never have been made. Each ion has the lowest form that any start reached. Other isomers weren't searched for, and may lie lower. Thresholds of attachment aren't checked against measurements."], "members": [{"member": "e⁻ + GeCl2 → GeCl + Cl⁻", "ωB97M-V": 0.48, "PBE0-D3(BJ)": 0.55, "r²SCAN-D4": 0.55, "B2GP-PLYP-D3(BJ)": 0.53, "CCSD(T)": 0.5}, {"member": "e⁻ + GeCl2(OH) → GeCl(OH) + Cl⁻", "ωB97M-V": -1.82, "PBE0-D3(BJ)": -1.59, "r²SCAN-D4": -1.54, "B2GP-PLYP-D3(BJ)": -1.72, "CCSD(T)": -1.76}, {"member": "e⁻ + GeCl2(OH)2 → GeCl(OH)2 + Cl⁻", "ωB97M-V": 0.38, "PBE0-D3(BJ)": 0.4, "r²SCAN-D4": 0.31, "B2GP-PLYP-D3(BJ)": 0.45, "CCSD(T)": 0.52}], "agreement": {"margin": 0.05, "all methods": {"on_each_member's_sign": {"agree": 3, "disagree": 0}, "on_each_pair's_order": {"agree": 2, "disagree": 0, "too_close_to_tell": 1}}, "PBE0-D3(BJ) against ωB97M-V": {"on_each_member's_sign": {"agree": 3, "disagree": 0}, "on_each_pair's_order": {"agree": 3, "disagree": 0}, "mean_difference": 0.107, "mean_absolute_difference_as_percent_of_the_mean_size": 11.9, "mean_absolute_difference_in_changes_between_members_as_percent_of_their_mean_size": 9.1}, "r²SCAN-D4 against ωB97M-V": {"on_each_member's_sign": {"agree": 3, "disagree": 0}, "on_each_pair's_order": {"agree": 3, "disagree": 0}, "mean_difference": 0.0933, "mean_absolute_difference_as_percent_of_the_mean_size": 15.7, "mean_absolute_difference_in_changes_between_members_as_percent_of_their_mean_size": 15.2}, "B2GP-PLYP-D3(BJ) against ωB97M-V": {"on_each_member's_sign": {"agree": 3, "disagree": 0}, "on_each_pair's_order": {"agree": 3, "disagree": 0}, "mean_difference": 0.0733, "mean_absolute_difference_as_percent_of_the_mean_size": 8.2, "mean_absolute_difference_in_changes_between_members_as_percent_of_their_mean_size": 2.2}, "CCSD(T) against ωB97M-V": {"on_each_member's_sign": {"agree": 3, "disagree": 0}, "on_each_pair's_order": {"agree": 2, "disagree": 0, "too_close_to_tell": 1}, "mean_difference": 0.0733, "mean_absolute_difference_as_percent_of_the_mean_size": 8.2, "mean_absolute_difference_in_changes_between_members_as_percent_of_their_mean_size": 5.2}}}, {"quantity": "the threshold at 0 K of dissociative ionisation, in eV", "methods_and_checks": ["A threshold is the least energy that an electron has to bring for the parts at rest, with no barrier or resonance calculated, and a negative one means that the step gives out energy. Single points in PySCF, in a triple-zeta basis with diffuse functions (quadruple zeta for CCSD(T)), on ωB97X-D3(BJ) structures, with a shared spin–orbit shift and, unless the value is vertical, zero-point energy. A member may never have been made. Each ion has the lowest form that any start reached. Other isomers weren't searched for, and may lie lower. The check that follows covers only the members that are marked as within it. On 16 measured thresholds of dissociative ionisation (of halomethanes, three hydrides and three carbonyls), ωB97M-V is off by a mean of 0.25 eV (2.1%), which passes the limit of 3% that was set beforehand, as do its trends."], "members": [{"member": "e⁻ + GeCl2 → GeCl⁺ + Cl + 2 e⁻", "ωB97M-V": 11.38, "PBE0-D3(BJ)": 11.49, "r²SCAN-D4": 11.6, "B2GP-PLYP-D3(BJ)": 11.38, "CCSD(T)": 11.4}, {"member": "e⁻ + GeCl2(OH) → GeCl(OH)⁺ + Cl + 2 e⁻", "ωB97M-V": 11.77, "PBE0-D3(BJ)": 11.81, "r²SCAN-D4": 11.86, "B2GP-PLYP-D3(BJ)": 11.75, "CCSD(T)": 11.81}, {"member": "e⁻ + GeCl2(OH)2 → GeCl(OH)2⁺ + Cl + 2 e⁻", "ωB97M-V": 11.95, "PBE0-D3(BJ)": 11.94, "r²SCAN-D4": 11.99, "B2GP-PLYP-D3(BJ)": 11.9, "CCSD(T)": 11.97}], "agreement": {"margin": 0.05, "all methods": {"on_each_member's_sign": {"agree": 3, "disagree": 0}, "on_each_pair's_order": {"agree": 3, "disagree": 0}}, "PBE0-D3(BJ) against ωB97M-V": {"on_each_member's_sign": {"agree": 3, "disagree": 0}, "on_each_pair's_order": {"agree": 3, "disagree": 0}, "mean_difference": 0.0467, "mean_absolute_difference_as_percent_of_the_mean_size": 0.5, "mean_absolute_difference_in_changes_between_members_as_percent_of_their_mean_size": 21.1}, "r²SCAN-D4 against ωB97M-V": {"on_each_member's_sign": {"agree": 3, "disagree": 0}, "on_each_pair's_order": {"agree": 3, "disagree": 0}, "mean_difference": 0.117, "mean_absolute_difference_as_percent_of_the_mean_size": 1.0, "mean_absolute_difference_in_changes_between_members_as_percent_of_their_mean_size": 31.6}, "B2GP-PLYP-D3(BJ) against ωB97M-V": {"on_each_member's_sign": {"agree": 3, "disagree": 0}, "on_each_pair's_order": {"agree": 3, "disagree": 0}, "mean_difference": -0.0233, "mean_absolute_difference_as_percent_of_the_mean_size": 0.2, "mean_absolute_difference_in_changes_between_members_as_percent_of_their_mean_size": 8.8}, "CCSD(T) against ωB97M-V": {"on_each_member's_sign": {"agree": 3, "disagree": 0}, "on_each_pair's_order": {"agree": 3, "disagree": 0}, "mean_difference": 0.0267, "mean_absolute_difference_as_percent_of_the_mean_size": 0.2, "mean_absolute_difference_in_changes_between_members_as_percent_of_their_mean_size": 3.5}}}, {"quantity": "the threshold at 0 K of dissociative attachment, with the electron on what remains, in eV", "methods_and_checks": ["A threshold is the least energy that an electron has to bring for the parts at rest, with no barrier or resonance calculated, and a negative one means that the step gives out energy. Single points in PySCF, in a triple-zeta basis with diffuse functions (quadruple zeta for CCSD(T)), on ωB97X-D3(BJ) structures, with a shared spin–orbit shift and, unless the value is vertical, zero-point energy. A member may never have been made. Each ion has the lowest form that any start reached. Other isomers weren't searched for, and may lie lower. Thresholds of attachment aren't checked against measurements."], "members": [{"member": "e⁻ + GeCl2 → GeCl⁻ + Cl", "ωB97M-V": 2.85, "PBE0-D3(BJ)": 2.74, "r²SCAN-D4": 2.72, "B2GP-PLYP-D3(BJ)": 2.8, "CCSD(T)": 2.73}, {"member": "e⁻ + GeCl2(OH) → GeCl(OH)⁻ + Cl", "ωB97M-V": 1.02, "PBE0-D3(BJ)": 1.1, "r²SCAN-D4": 1.17, "B2GP-PLYP-D3(BJ)": 1.05, "CCSD(T)": 1.0}, {"member": "e⁻ + GeCl2(OH)2 → GeCl(OH)2⁻ + Cl", "ωB97M-V": 0.84, "PBE0-D3(BJ)": 0.97, "r²SCAN-D4": 0.97, "B2GP-PLYP-D3(BJ)": 0.92, "CCSD(T)": 0.95}], "agreement": {"margin": 0.05, "all methods": {"on_each_member's_sign": {"agree": 3, "disagree": 0}, "on_each_pair's_order": {"agree": 2, "disagree": 0, "too_close_to_tell": 1}}, "PBE0-D3(BJ) against ωB97M-V": {"on_each_member's_sign": {"agree": 3, "disagree": 0}, "on_each_pair's_order": {"agree": 3, "disagree": 0}, "mean_difference": 0.0333, "mean_absolute_difference_as_percent_of_the_mean_size": 6.8, "mean_absolute_difference_in_changes_between_members_as_percent_of_their_mean_size": 11.9}, "r²SCAN-D4 against ωB97M-V": {"on_each_member's_sign": {"agree": 3, "disagree": 0}, "on_each_pair's_order": {"agree": 3, "disagree": 0}, "mean_difference": 0.05, "mean_absolute_difference_as_percent_of_the_mean_size": 8.7, "mean_absolute_difference_in_changes_between_members_as_percent_of_their_mean_size": 13.9}, "B2GP-PLYP-D3(BJ) against ωB97M-V": {"on_each_member's_sign": {"agree": 3, "disagree": 0}, "on_each_pair's_order": {"agree": 3, "disagree": 0}, "mean_difference": 0.02, "mean_absolute_difference_as_percent_of_the_mean_size": 3.4, "mean_absolute_difference_in_changes_between_members_as_percent_of_their_mean_size": 6.5}, "CCSD(T) against ωB97M-V": {"on_each_member's_sign": {"agree": 3, "disagree": 0}, "on_each_pair's_order": {"agree": 2, "disagree": 0, "too_close_to_tell": 1}, "mean_difference": -0.01, "mean_absolute_difference_as_percent_of_the_mean_size": 5.3, "mean_absolute_difference_in_changes_between_members_as_percent_of_their_mean_size": 11.4}}}]}